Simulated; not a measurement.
{"step": "TiF2* + H* → TiF* + HF*", "face": "Al₃Ti(110)", "about": "Part of a network of reactions for the thermal atomic layer deposition of Al3Ti on itself. The slab was cut from the crystal at rev-vdW-DF2's lattice (a = 3.833, c = 8.610 Å), and is 8.1 Å thick, with its lowest 57% of atoms held and Al outermost. In rev-vdW-DF2 it had the lowest surface energy of 23 endings of 9 low-index faces that aren't polar, each in its smallest cell, at chemical potentials midway between those of the film's equilibria with its two neighbouring solids. In rev-vdW-DF2's tests of this slab with Cl, CO and an adatom, a finer k-mesh than the energies' moved an energy of adsorption by up to 0.03 eV (1.9%), a wider cell (where the site was the same) by 0.007 eV (0.5%), and more held layers by 0.07 eV (4.5%), where the percentages are of those energies' mean size.", "method": "Plane-wave PAW DFT in our DFT code. rev-vdW-DF2 made the structures and vibrations, from starts that learned potentials proposed, and r²SCAN+rVV10, optB88-vdW and RPBE are single points on those structures. optB88-vdW is close kin to rev-vdW-DF2, so their agreement shows little, and RPBE has no dispersion, so it binds large fragments too weakly. A star marks what is adsorbed. Each fragment is alone in its cell on a clean face, where a film that grows is crowded and rough. Energies are electronic, with no zero-point energy unless they say so. The slab is Al66Ti18, with its lowest 48 atoms held, in a cell of 1.40 nm² by 25 Å, with a dipole correction. Its k-mesh is 2×2 shifted for structures and 3×3 shifted for energies, which are extrapolated from a Gaussian smearing of 0.2 eV. Each energy had a search for lower electronic states. rev-vdW-DF2's also tested for a magnet, and the other methods have spin only where it found one. Wavenumbers are with the slab held still, so by the reduced mass the stretch of a bond to one of its atoms is too low, by up to about half where that atom is much the lighter. Reactants and products are each at their lowest found, and apart, from runs that aren't among those timed here. Atoms count as bonded within 1.22 times the sum of their covalent radii plus 0.1 Å, and hollows of different stacking aren't told apart.", "search": "The learned potential PET-MAD began 36 scans and 80 guesses with the bonds half made, and refined the lowest, which it also tried at 24 other places. Another learned potential climbed from 32 copies of the lowest tops. DFT tried 2 of the lowest paths, and a lower one may exist. Moves between sites and conformers are taken to be faster than the step. One calculator jumped between all these structures, which is the likely cause of any warning on its trajectory's energy.", "known_errors": ["Against 15 barriers of small molecules on Ru, Rh, Ir and NiAl, derived from measurements (three are those of functionals that match molecular beams, one of them RPBE), the mean absolute error was 0.41 eV (46% of the mean size) in rev-vdW-DF2, 0.50 (55%) in r²SCAN+rVV10, 0.35 (39%) in optB88-vdW and 0.16 (18%) in RPBE. On average rev-vdW-DF2 put the 7 from the gas 0.56 eV (77%) too low, the 5 splittings on the surface 0.29 eV (31%) too low and the 3 recombinations 0.28 eV (22%) too high. In rev-vdW-DF2, 29 differences between them of over 0.2 eV (0.87 on average) were 58% off, and 86% had the right sign. So rev-vdW-DF2 missed our pass mark (0.2 eV and 25%, with differences under 50% off and 85% right in sign). RPBE met it. Trends between faces are barely tested. No measured case had a halogen, a precursor or a large ligand, or was on Mo or a silicide.", "In all 26 whole reactions that were checked against tabulated enthalpies (of metal halides, carbonyls and RuO₄), all four methods put the way from the gaseous precursor to the film too far uphill, by a mean 1.6 to 1.9 eV a molecule (47% to 57% of the mean size). Their spread doesn't show this error, and how it's shared among the steps is unknown.", "A random 162 steps were searched again on PET-MAD alone, about three times as hard and from another seed. In rev-vdW-DF2 its top was over 0.1 eV lower (about 14% of a typical barrier) in 24, and that much higher in 11. Only 10 of the lower ones were converged saddles that lead to the products, and those were at most 0.5 eV lower.", "As a test of the program alone, VASP made r²SCAN+rVV10 single points on the same structures for 1099 steps of smaller fragments without spin. Its barriers differed from our DFT code's by a mean 0.004 eV (0.6% of their mean size), and by at most 0.03."], "outcome": "The top is a saddle that was converged on DFT's forces, with a negative curvature along its mode. DFT relaxations from its two sides gave the structures before and after it. Those could stop at 0.05 eV/Å, so either may be a shelf and no true minimum. It's the highest point of a path of several stages, not all of which DFT followed.", "top_above_the_reactants_eV": {"rev-vdW-DF2": 2.28, "r²SCAN+rVV10": 2.34, "optB88-vdW": 2.39, "RPBE": 1.93, "range": "0.46 eV, 21% of their mean size (0.11 eV without RPBE)"}, "reaction_energy_eV": {"rev-vdW-DF2": 2.09, "r²SCAN+rVV10": 2.03, "optB88-vdW": 2.19, "RPBE": 1.53, "range": "0.66 eV, 34% of their mean size (0.16 eV without RPBE)", "signs": "agree"}, "rates": {"about": "By transition-state theory, at kT/h over the highest in free energy of the top and the two sides, with no tunnelling, diffusion or count of equivalent paths. Where two fragments meet, a constant is per site, and is to be multiplied by both coverages. The adsorbate's atoms vibrate harmonically on a rigid slab, with imaginary modes and those under 50 cm⁻¹ raised to that, which understates the entropy of what is loosely bound.", "°C": [200, 300, 400], "forward": {"rev-vdW-DF2_zero_point_change_to_the_top_eV": -0.06, "rev-vdW-DF2_prefactor_over_the_top_at_300_°C_per_s": "1.6e+14", "log10_rate_constant_per_s": {"rev-vdW-DF2": [-9.5, -5.3, -2.3], "r²SCAN+rVV10": [-10.1, -5.8, -2.8], "optB88-vdW": [-10.7, -6.3, -3.2], "RPBE": [-5.8, -2.2, 0.3], "range": [4.9, 4.1, 3.5], "range_without_RPBE": [1.2, 1.0, 0.9]}}, "backward": {"rev-vdW-DF2_zero_point_change_to_the_top_eV": -0.09, "rev-vdW-DF2_prefactor_over_the_top_at_300_°C_per_s": "2.1e+11", "log10_rate_constant_per_s": {"rev-vdW-DF2": [10.4, 10.5, 10.6], "r²SCAN+rVV10": [9.1, 9.5, 9.7], "optB88-vdW": [10.2, 10.4, 10.5], "RPBE": [8.1, 8.6, 9.0], "range": [2.3, 1.9, 1.6], "range_without_RPBE": [1.3, 1.0, 0.9]}}}, "in_rev-vdW-DF2": {"apart": {"TiF2*": "Ti to 4 Al and 1 Ti; F to 1 Al (×2)", "H*": "H to 2 Al and 1 Ti", "TiF*": "Ti to 5 Al", "HF*": "no bond to the slab"}, "along_the_path": {"before": {"eV_against_the_top_on_the_structures_mesh": -2.21, "parting_Ti1–F2_Å": 1.79, "forming_F2–H4_Å": 2.87, "bonded": "Ti to 5 Al; F to 1 Al; H to 1 Al"}, "top": {"eV_against_the_top_on_the_structures_mesh": 0.0, "parting_Ti1–F2_Å": 2.1, "forming_F2–H4_Å": 1.11, "bonded": "Ti to 5 Al"}, "after": {"eV_against_the_top_on_the_structures_mesh": -0.47, "parting_Ti1–F2_Å": 2.2, "forming_F2–H4_Å": 0.99, "bonded": "Ti to 5 Al"}}, "at_the_top": {"bonds_to_the_slab_Å": {"Ti1–Al(s)": [2.69, 2.76, 2.82, 2.86, 3.04]}, "own_bonds_Å": {"Ti1–F2": 2.1, "Ti1–F3": 1.8, "Ti1–H4": 2.07, "F2–H4": 1.11}, "bader_charge_e": 0.19, "bader_charges_e": {"Ti1": 1.27, "F2": -0.7, "F3": -0.67, "H4": 0.28}, "work_function_eV": {"clean": 4.3, "with_it": 4.57}, "largest_move_of_a_slab_atom_Å": 0.22, "wavenumbers_cm-1": "586i 58 67 83 91 152 185 187 435 521 639 1506", "structure_Å": "Ti1 0.00 0.00 1.37; F2 -0.75 -1.40 2.74; F3 1.14 0.82 2.50; H4 -0.24 -1.97 1.94; Al(s) -0.15 -0.05 -1.32; Al(s) 1.17 -2.17 0.11; Al(s) -1.46 2.06 0.10; Al(s) -1.51 -2.21 -0.08; Al(s) 1.21 2.18 -0.05"}}, "run_times": ["a search for a fragment's poses with the learned potential PET-MAD (87 atoms): 446 s on 16 vCPUs (Intel Xeon).", "a search for a step's saddles with the learned potential PET-MAD (88 atoms): 2,886 s on 16 vCPUs (AMD EPYC).", "rev-vdW-DF2 search for a saddle and its ends in our DFT code, with the learned potential PET-MAD choosing the steps (88 atoms): 9,355 s on 16 vCPUs (Intel Xeon).", "rev-vdW-DF2 relaxation of a slab in our DFT code (84 atoms): 22 s on 16 vCPUs (AMD EPYC).", "rev-vdW-DF2 single point on a slab in our DFT code, with a search for lower electronic states, 3 runs (84 to 88 atoms): 16 to 228 s each on 16 vCPUs (AMD EPYC).", "r²SCAN+rVV10 single point on a slab in our DFT code, with a search for lower electronic states, 2 runs (84 to 88 atoms): 87 to 182 s each on 16 vCPUs (AMD EPYC, Intel Xeon).", "optB88-vdW single point on a slab in our DFT code, with a search for lower electronic states, 2 runs (84 to 88 atoms): 23 to 49 s each on 16 vCPUs (AMD EPYC).", "RPBE single point on a slab in our DFT code, with a search for lower electronic states, 2 runs (84 to 88 atoms): 21 to 67 s each on 16 vCPUs (AMD EPYC, Intel Xeon).", "searches for saddles and their ends with a learned potential, and not DFT (88 atoms): 35 s on one shared H100.", "rev-vdW-DF2 force constants of an adsorbate by finite differences in our DFT code (88 atoms): 754 s on 16 vCPUs (Intel Xeon)."]}